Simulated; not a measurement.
{"formula": "Cs2UO2Cl4", "space_group": "C2/m", "property": "orbital make-up of the electronic states", "method": {"name": "r²SCAN+rVV10, with Löwdin's projections of the states", "program": "our DFT code", "known_error": "In our tests on 61 crystals, our DFT code and VASP agreed within 0.05 eV on a centre and 1 point on a share nine times in ten, but another choice of orbitals often changes a share by 10 to 60% of itself, and typically moves a centre by 0.1 eV, or by 0.3 for an early metal's d and 0.7 for a metal's p."}, "notes": ["Our DFT code projects the states on free atoms' orbitals, made orthogonal by Löwdin's method, and our own script averages over energy, so counts and shares are approximate.", "A shell's centre is the mean energy of the middle 80% of its filled states, over all its element's atoms, and its marks are the means around their 10% and 90% points. Its count includes its share of the bonds, so a formally empty shell has one too.", "What a shell has below the lowest energy that is counted, as in the 2s bands of N, O and F, is left out, so its count can be short.", "Energies are from the valence-band top, and states are counted down to −12 eV, or −17 for Cs 5p. A shell may have gaps between its marks, so its centre is a mean and needn't be a level. Weight in a distant band can pull a mark far out, and the centre too.", "In reality the 5f states of U are much changed by spin–orbit coupling and by correlation, which are left out, so their figures are only a rough guide.", "The shares of the highest filled and the lowest empty state are means over any states that are degenerate with them. Those within 0.3 eV can differ, since a flatter band nearby can outweigh that state.", "The rest of the states lies in shells that aren't named, such as most elements' outer s, or in no orbital, as between the atoms. Most metals' empty p shells aren't projected on, so their neighbours' counts and shares take in part of that weight.", "The empty d shell of Cs isn't projected on, so the other atoms' shares take in part of that weight.", "The d shell of U is wide enough to take in part of the neighbours' states, so its weight in the filled states can be too high.", "These states are calculated without spin–orbit coupling, which would split Cs 5p.", "The remaining notes are on the crystal's structure and ground state.", "Where empty 5f levels set the gap, that in r²SCAN+rVV10 can be far narrower than a hybrid functional's, and we haven't tested it against measurement.", "With spin–orbit coupling a gap in r²SCAN+rVV10 is usually too narrow, so it needn't be nearer the real one than the gap without."], "structure": {"cell": {"a": 11.818, "b": 7.581, "c": 5.805, "beta": 101.41}, "sites": [["Cs", "4i", 0.3331, 0, 0.6756], ["U", "2a", 0, 0, 0], ["O", "4i", 0.1206, 0, 0.2394], ["Cl", "8j", 0.1009, 0.2543, 0.7945]], "relaxed_in": "r²SCAN+rVV10", "starting_structure": "a measured one from the Crystallography Open Database"}, "values": {"filled_shells": {"Cs 5p": {"electrons_per_atom": 6.0, "centre_eV": -5.79, "lower_mark_eV": -6.0, "upper_mark_eV": -5.3}, "U 6d": {"electrons_per_atom": 1.8, "centre_eV": -2.64, "lower_mark_eV": -3.2, "upper_mark_eV": -1.5}, "U 5f": {"electrons_per_atom": 2.7, "centre_eV": -1.58, "lower_mark_eV": -2.3, "upper_mark_eV": -0.4}, "O 2p": {"electrons_per_atom": 4.4, "centre_eV": -2.47, "lower_mark_eV": -3.7, "upper_mark_eV": -0.9}, "Cl 3p": {"electrons_per_atom": 5.5, "centre_eV": -1.0, "lower_mark_eV": -2.1, "upper_mark_eV": -0.3}}, "shares_within_0.3_eV_of_the_valence_band_top_percent": {"Cl 3p": 78, "O 2p": 10, "U 5f": 8, "the rest": 4}, "shares_within_0.3_eV_of_the_conduction_band_bottom_percent": {"U 5f": 93, "Cl 3p": 6, "the rest": 1}, "shares_of_the_highest_filled_state_percent": {"Cl 3p": 77, "O 2p": 10, "U 5f": 9, "the rest": 5}, "shares_of_the_lowest_empty_state_percent": {"U 5f": 100}}, "ground_state": {"method": "r²SCAN+rVV10", "program": "our DFT code", "energy_above_hull_meV_per_atom": 0, "magnetic_order": "none"}, "notes_on_the_results": {"notes": ["The highest energy at which Cs 5p holds most of the states is −5.64 eV, and the next band begins 2.50 eV above that."]}, "run_times": {"this_property": ["Our DFT code, r²SCAN+rVV10 single point with density of states (9 atoms, 80 k-points, 810-point k-mesh for the density of states): 22 s on 16 vCPUs (AMD EPYC)."]}}